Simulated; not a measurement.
{"formula": "AuSbSe2", "space_group": "R-3m", "property": "band gap", "method": {"name": "HSE06, without phonons or spin–orbit coupling, but for the values that name the coupling", "program": "dft", "known_error": "In our tests on 27 semiconductors to which it gave under 1 eV, HSE06 missed the measured gap by 0.2 eV on average."}, "notes": ["HSE06's band edges were sought on its k-mesh, at points where the ground state's bands lie at or near their edges, and where its own levels pointed to a narrower gap. So a place that symmetry doesn't fix is usually taken from those bands, and is only rough.", "The change that spin–orbit coupling makes to the gap is from HSE06 made self-consistent with it.", "In our tests on 16 gaps under 4 eV, HSE06 with the coupling was 0.2 eV narrower than measured on average, and it can be 1 eV narrower in an ionic crystal.", "Coordinates of k are in the reciprocal axes of the conventional cell."], "caution": "The crystal's structure or ground state is in some doubt; see the notes after the results.", "structure": {"cell": {"a": 4.175, "c": 23.593}, "sites": [["Au", "3a", 0, 0, 0], ["Sb", "3b", 0, 0, 0.5], ["Se", "6c", 0, 0, 0.1011]], "relaxed_in": "r²SCAN+rVV10", "starting_structure": "a calculated one from the Alexandria database"}, "values": {"band_gap_eV": 0.87, "gap_type": "indirect", "valence_top_at": "near k = (0.27, 0.27, 1.5)", "conduction_bottom_at": "Γ", "least_direct_gap_eV": 1.84, "least_direct_gap_at": "near k = (0.27, 0, 0.56)", "band_gap_with_spin_orbit_eV": 0.77, "least_direct_gap_with_spin_orbit_eV": 1.81}, "ground_state": {"method": "r²SCAN+rVV10", "program": "dft", "energy_above_hull_meV_per_atom": 182, "band_gap_eV": 0.54, "band_gap_with_spin_orbit_eV": 0.44, "magnetic_order": "none"}, "notes_on_the_results": {"notes": ["The remaining notes are on the crystal's structure and ground state.", "Another structure of this formula, one built by analogy with a form of CuSbSe₂, in space group Pnma, lies 41 meV per atom below the crystal."]}, "run_times": {"this_property": ["HSE06 single point with band energies, 2 runs (4 atoms): 11 s (32 k-points, bands at 2 k-points) and 20 s (196 k-points, bands at 7 k-points) on 16 vCPUs (AMD EPYC).", "HSE06+SOC single point with band energies (4 atoms, 32 k-points, bands at 2 k-points): 42 s on 16 vCPUs (AMD EPYC).", "Together these used 19 vCPU-minutes."]}}